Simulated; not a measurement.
{"formula": "AgTeSe2", "space_group": "P4/mmm", "property": "orbital make-up of the electronic states", "method": {"name": "r²SCAN+rVV10, with Löwdin's projections of the states", "program": "our DFT code", "known_error": "In our tests on 61 crystals, our DFT code and VASP agreed within 0.05 eV on a centre and 1 point on a share nine times in ten, but another choice of orbitals often changes a share by 10 to 60% of itself, and typically moves a centre by 0.1 eV, or by 0.3 for an early metal's d and 0.7 for a metal's p."}, "notes": ["Our DFT code projects the states on free atoms' orbitals, made orthogonal by Löwdin's method, and our own script averages over energy, so counts and shares are approximate.", "A shell's centre is the mean energy of the middle 80% of its filled states, over all its element's atoms, and its marks are the means around their 10% and 90% points. Its count includes its share of the bonds, so a formally empty shell has one too.", "Energies are from the Fermi level, and states are counted down to −12 eV, or −17 for Te 5s, Te 5p and Se 4p. A shell may have gaps between its marks, so its centre is a mean and needn't be a level. Weight in a distant band can pull a mark far out, and the centre too.", "Densities of states are of both spins, and are converged to about 5%, except beside narrow peaks and in dips. Those at the Fermi level are averaged over about 0.1 eV, so beside a steep edge they take in its tail.", "The rest of the states lies in shells that aren't named, such as most elements' outer s, or in no orbital, as between the atoms. Most metals' empty p shells aren't projected on, so their neighbours' counts and shares take in part of that weight.", "These states are calculated without spin–orbit coupling, which would split Se 4p and Te 5p."], "values": {"filled_shells": {"Ag 4d": {"electrons_per_atom": 9.8, "centre_eV": -3.71, "lower_mark_eV": -4.7, "upper_mark_eV": -2.4}, "Te 5s": {"electrons_per_atom": 1.9, "centre_eV": -11.73, "lower_mark_eV": -14.8, "upper_mark_eV": -5.9}, "Te 5p": {"electrons_per_atom": 3.6, "centre_eV": -3.96, "lower_mark_eV": null, "upper_mark_eV": -0.8}, "Se 4p": {"electrons_per_atom": 4.5, "centre_eV": -3.38, "lower_mark_eV": -6.2, "upper_mark_eV": -0.8}}, "states_at_the_fermi_level_per_eV_per_atom": 0.47, "mean_states_per_eV_per_atom_in_ranges_from_the_fermi_level": {"−1.5 to 0 eV": 0.55, "−0.3 to 0 eV": 0.55, "0 to 0.3 eV": 0.35, "0 to 1.5 eV": 0.3}, "shares_at_the_fermi_level_percent": {"Se 4p": 54, "Te 5p": 27, "Ag 4d": 11, "Te 5s": 2, "the rest": 6}, "states_at_the_fermi_level_per_eV_per_atom_of_its_element": {"Ag 4d": 0.21, "Te 5s": 0.036, "Te 5p": 0.51, "Se 4p": 0.51}}, "structure": {"cell": {"a": 4.062, "c": 5.681}, "sites": [["Ag", "1a", 0, 0, 0], ["Te", "1d", 0.5, 0.5, 0.5], ["Se", "1b", 0, 0, 0.5], ["Se", "1c", 0.5, 0.5, 0]], "relaxed_in": "r²SCAN+rVV10", "starting_structure": "a calculated one from the Alexandria database"}, "ground_state": {"method": "r²SCAN+rVV10", "program": "our DFT code", "energy_above_hull_meV_per_atom": 30, "magnetic_order": "none"}, "notes_on_the_results": {"notes": ["Part of Te 5p lies far down, among the s bands, which pull its lower mark down to −9.1 eV, so that isn't given as a value.", "Within 1.5 eV of the Fermi level the density of states, per eV and atom and averaged over about 0.1 eV, is highest (0.68) at −1.40 eV. Within 1.5 eV of the Fermi level it is lowest (0.24) at +1.30 eV.", "The remaining notes are on the crystal's structure and ground state.", "The crystal's relaxation began in space group P4mm with 4 atoms in the primitive cell, and ended within 0.03 Å of the higher symmetry of space group P4/mmm."]}, "run_times": {"this_property": ["Our DFT code, r²SCAN+rVV10 single point with density of states (4 atoms, 486 k-points, 3,072-point k-mesh for the density of states): 60 s on 4 vCPUs (AMD EPYC)."]}}